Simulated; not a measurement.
{"formula": "PdCu4Ga", "space_group": "P-3m1", "property": "Bader charges", "method": {"name": "r²SCAN, with Bader's analysis of the density", "program": "our DFT code", "known_error": "In our tests on over 100 crystals, our DFT code's and VASP's mean charges of an element differed by 0.01 e in the median, and by about 0.3 e at most, in perchlorates, where our DFT code's match a calculation with all the electrons."}, "notes": ["Sites are numbered by element in the order of the structure's list, and are given only where an element's atoms differ by 0.05 e or more.", "A Bader charge is not an oxidation state: in a salt it's usually smaller, and in an alloy it also counts how the atoms share the space.", "Our own script averages the atoms' charges, and gives any maximum of the density on a bond between two like atoms of a non-metal or metalloid to those atoms.", "Electrons between the atoms, as in an electride, count as an atom's unless the density has a maximum there."], "structure": {"cell": {"a": 4.147, "c": 5.055}, "sites": [["Pd", "1a", 0, 0, 0], ["Cu", "2d", "1/3", "2/3", 0.1909], ["Cu", "2d", "1/3", "2/3", 0.687], ["Ga", "1b", 0, 0, 0.5]], "relaxed_in": "r²SCAN", "starting_structure": "a calculated one from the Alexandria database"}, "values": {"mean_charges_e": {"Pd": -0.5, "Cu": 0.03, "Ga": 0.36}, "charges_of_unlike_sites_e": {"Cu1": 0.08, "Cu2": -0.01}, "mean_basin_volumes_Å3": {"Pd": 15.9, "Cu": 11.7, "Ga": 12.5}}, "ground_state": {"method": "r²SCAN", "program": "our DFT code", "energy_above_hull_meV_per_atom": 83, "magnetic_order": "none"}, "run_times": {"this_property": ["Our DFT code, r²SCAN single point with Bader charges (6 atoms, 1,152 k-points): 14 s on 4 vCPUs (AMD EPYC)."]}}